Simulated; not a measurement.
{"formula": "Sc2FeCuC", "space_group": "P4/mmm", "property": "relaxed structure and formation energy", "method": {"name": "r²SCAN", "program": "dft", "known_error": "On magnetic metals in our tests, it missed measured formation enthalpies by 0.08 eV per atom and volumes by 2% on average. Its competing phases and elements may have used any of our builds. Put on one zero, their energies agreed within 0.13 meV per atom in nine of ten, but about one magnetic run in fifty ended in another state."}, "notes": ["A learned potential took the relaxation's first steps, and DFT finished it. No distortion of lower symmetry was looked for, except any that an order of spins or orbitals brings, so the crystal may be unstable against one.", "The hull is built from a list of measured and predicted phases of these elements, in the same method. Most of those were relaxed by a learned potential and then loosely by DFT, which in a few left the potential's cell as it was.", "In our tests the cohesive energies of 22 transition metals missed by 0.4 eV per atom on average, and a compound carries its elements' errors in proportion.", "The states at the Fermi level are averaged over about 0.1 eV.", "Our list of phases has no other structure of this formula, so none was compared.", "r²SCAN puts the magnetic metals Cr, Fe and Co too low in energy beside many of their compounds, so one that has been made can seem unstable, most of all where that element is among its competing phases. In our tests, the formation energies of CoSb, Co₂P, Zr₂Co, HfCo₂, FeGe, FeSi and Cr₃Si lay about 0.1 to 0.2 eV per atom above measured ones, but those of Pt's alloys with Cr or Fe (CrPt₃, FePt, FePt₃ and Fe₃Pt) lay about as far below.", "r²SCAN can give a metal moments that are too large, or that the real one lacks, and can choose the wrong order."], "values": {"formation_energy_eV_per_atom": -0.327, "energy_above_hull_meV_per_atom": 78, "cohesive_energy_eV_per_atom": 5.17, "band_gap_eV": 0.0, "states_at_fermi_level_per_eV_per_atom": 0.35, "unenhanced_sommerfeld_coefficient_mJ_per_K2_per_mol_of_atoms": 0.82, "density_g_per_cm3": 4.9, "volume_Å3_per_atom": 15.01, "magnetic_order": "antiferromagnetic", "kind_of_order_is_decided_in_this_method": true, "net_moment_μB_per_formula_unit": 0.0, "dimensions_of_bonding": 3, "is_polar": false, "nearest_neighbours_Å": {"Fe–C": 1.82, "Sc–C": 2.27, "Sc–Cu": 2.91}, "neighbours": {"Sc": "2 C at 2.27 Å (180° apart), 4 Fe at 2.91 Å, 4 Cu at 2.91 Å and 4 Sc at 3.21 Å", "Fe": "2 C at 1.82 Å (180° apart), 8 Sc at 2.91 Å and 4 Cu at 3.21 Å", "Cu": "8 Sc at 2.91 Å and 4 Fe at 3.21 Å", "C": "2 Fe at 1.82 Å (180° apart) and 4 Sc at 2.27 Å [CFe₂Sc₄ octahedron]"}, "shortest_distances_of_other_pairs_Å": {"Fe–Fe": 3.65, "Cu–Cu": 3.65}, "lowest_mixture_of_other_formulas": [{"formula": "Sc3Cu3C", "space_group": "Fd-3m", "share_of_atoms": 0.467, "formation_energy_eV_per_atom": -0.416, "structure_is_by_analogy": true}, {"formula": "Sc4C3", "space_group": "I-43d", "share_of_atoms": 0.311, "formation_energy_eV_per_atom": -0.641, "structure_is_from": "the Materials Project"}, {"formula": "Fe", "share_of_atoms": 0.115}, {"formula": "Sc6Fe23", "space_group": "Fm-3m", "share_of_atoms": 0.107, "formation_energy_eV_per_atom": -0.105, "structure_is_by_analogy": true}], "energy_above_that_mixture_meV_per_atom": 78}, "structure": {"cell": {"a": 4.535, "c": 3.65}, "sites": [["Sc", "2e", 0, 0.5, 0.5], ["Fe", "1a", 0, 0, 0], ["Cu", "1c", 0.5, 0.5, 0], ["C", "1b", 0, 0, 0.5]], "relaxed_in": "r²SCAN", "before_relaxation": {"source": "a calculated one from the Alexandria database", "space_group": "P4/mmm", "cell": {"a": 4.547, "c": 3.592}, "sites": [["Sc", "2e", 0, 0.5, 0.5], ["Fe", "1a", 0, 0, 0], ["Cu", "1c", 0.5, 0.5, 0], ["C", "1b", 0, 0, 0.5]]}}, "notes_on_the_results": {"notes": ["The formation energy is relative to hcp Sc (ferromagnetic in r²SCAN, unlike the real metal; the moments lower that metal by about 40 meV per Sc atom), ferromagnetic bcc Fe, fcc Cu and graphite."]}, "run_times": {"relaxation_and_ground_state": ["The learned potential PET-OMat, first guess at the structure, which DFT may not use (5 atoms): 12 s on 4 vCPUs (AMD EPYC).", "r²SCAN single point, 28 runs: from 6 s (5 atoms, 588 k-points, light settings) to 33 s (10 atoms, 576 k-points, spin-polarised) on 4 vCPUs (AMD EPYC), summing to 7.4 min.", "r²SCAN single point, 6 runs (20 atoms, spin-polarised, light settings): from 12 s (144 k-points) to 23 s (192 k-points) on 16 vCPUs (AMD EPYC), summing to 99 s.", "r²SCAN relaxation, 3 runs (5 atoms, spin-polarised): from 17 s (504 k-points, 5 steps) to 22 s (432 k-points, 8 steps) on 4 vCPUs (AMD EPYC), summing to 56 s.", "r²SCAN relaxation, 2 runs (10 atoms, spin-polarised): 16 s (256 k-points, 5 steps) and 22 s (216 k-points, 7 steps) on 16 vCPUs (AMD EPYC).", "r²SCAN single point with band energies (10 atoms, 576 k-points, bands at 157 k-points, spin-polarised): 19 s on 16 vCPUs (AMD EPYC).", "Together these used 76 vCPU-minutes."]}}